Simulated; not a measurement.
{"formula": "BaIn2", "space_group": "Imma", "property": "Seebeck coefficient against doping and temperature", "of": {"carriers": "electrons"}, "method": {"name": "Boltzmann equation at a constant relaxation time, on HSE06's bands with spin–orbit coupling, as our own script fitted them to its levels and r²SCAN's", "program": "The DFT code and BoltzTraP2 26.3.1", "known_error": "In our tests on five undoped semimetals at 300 K, it had the wrong sign in two, and missed the measured coefficients by 8 to 79 μV/K, while it gave another, Fe₂VAl, a false gap of about 1 eV. In later tests with the DFT code on ScAs and WSi₂, whose bands overlap by over 1 eV, it had the right signs, and missed their small coefficients by up to 7 μV/K. Our only test on a doped crystal whose bands overlap by over 0.1 eV in r²SCAN was Cu₃SbSe₄, which is really a semiconductor, and there it missed measured coefficients by up to 370 μV/K."}, "notes": ["Each mass is that of one parabolic band with as many electrons and the same conductivity or Seebeck coefficient. Those are of the electrons alone, and count the undoped crystal's own among them.", "The values without an axis are for grains of all orientations side by side.", "While one sign of carrier conducts, the coefficient depends on how the relaxation time changes with energy, and not on its length. The second set of values has scattering in proportion to the density of states, which in doped crystals missed measurements by more, nearly always falling short, and sometimes had the wrong sign. Among undoped semimetals it had the measured sign in CoSi, NbP, NbAs, TaAs and ScAs, but on r²SCAN's bands not in Fe₂VAl.", "Doping only moves the Fermi level in the static crystal's bands, which is crude at 10²¹ per cm³. Phonon drag and polarons are left out, and whether the crystal can be so doped or so heated isn't calculated."], "caution": "Some of these results are doubtful; see the notes after them.", "structure": {"cell": {"a": 5.28, "b": 8.61, "c": 8.606}, "sites": [["Ba", "4e", 0, 0.25, 0.0479], ["In", "8h", 0, 0.0686, 0.6609]], "relaxed_in": "r²SCAN", "starting_structure": "a calculated one from the Materials Project"}, "values": {"net_doping_per_cm3": [1e+18, 1e+19, 1e+20, 1e+21], "seebeck_coefficient_microvolt_per_K": {"300 K": [1, 1, -1, 0], "600 K": [2, 2, 1, -9], "900 K": [4, 3, 2, -17]}, "seebeck_coefficient_with_scattering_by_density_of_states_microvolt_per_K": {"300 K": [-11, -11, -14, 7], "600 K": [-15, -15, -18, 13], "900 K": [-11, -11, -12, 14]}, "seebeck_coefficient_by_axis_microvolt_per_K": {"a": {"300 K": [-8, -8, -9, -1], "600 K": [-14, -14, -15, -9], "900 K": [-15, -15, -16, -18]}, "b": {"300 K": [4, 3, 1, -5], "600 K": [9, 9, 6, -17], "900 K": [12, 12, 9, -25]}, "c": {"300 K": [15, 15, 14, 9], "600 K": [25, 25, 26, -1], "900 K": [30, 30, 30, -7]}}, "conductivity_over_relaxation_time_1e18_per_ohm_m_s": {"300 K": [95, 95, 95, 99], "600 K": [97, 97, 97, 100], "900 K": [100, 100, 100, 100]}, "conductivity_over_relaxation_time_by_axis_1e18_per_ohm_m_s": {"a": {"300 K": [140, 140, 150, 180], "600 K": [150, 150, 150, 180], "900 K": [150, 150, 150, 180]}, "b": {"300 K": [64, 64, 63, 68], "600 K": [67, 67, 66, 70], "900 K": [70, 70, 69, 73]}, "c": {"300 K": [80, 79, 77, 50], "600 K": [80, 80, 77, 57], "900 K": [81, 80, 78, 65]}}, "undoped_seebeck_coefficient_microvolt_per_K": {"300 K": 1, "600 K": 2, "900 K": 4}, "undoped_seebeck_coefficient_with_scattering_by_density_of_states_microvolt_per_K": {"300 K": -11, "600 K": -15, "900 K": -11}, "undoped_seebeck_coefficient_by_axis_microvolt_per_K": {"a": {"300 K": -8, "600 K": -14, "900 K": -15}, "b": {"300 K": 4, "600 K": 9, "900 K": 12}, "c": {"300 K": 15, "600 K": 25, "900 K": 30}}, "undoped_conductivity_over_relaxation_time_1e18_per_ohm_m_s": {"300 K": 95, "600 K": 97, "900 K": 100}, "undoped_conductivity_over_relaxation_time_by_axis_1e18_per_ohm_m_s": {"a": {"300 K": 140, "600 K": 150, "900 K": 150}, "b": {"300 K": 64, "600 K": 67, "900 K": 70}, "c": {"300 K": 80, "600 K": 80, "900 K": 81}}, "undoped_carriers_of_each_sign_per_cm3": {"300 K": 3.4e+20, "600 K": 3.8e+20, "900 K": 4.4e+20}, "fermi_level_above_the_conduction_band_bottom_eV": {"300 K": [0.35, 0.35, 0.37, 0.58], "600 K": [0.35, 0.35, 0.37, 0.57], "900 K": [0.35, 0.36, 0.37, 0.55]}, "conductivity_mass_in_electron_masses": {"300 K": [0.21, 0.21, 0.22, 0.36], "600 K": [0.23, 0.24, 0.25, 0.36], "900 K": [0.26, 0.27, 0.27, 0.38]}, "seebeck_mass_in_electron_masses": {"300 K": [0.56, 0.56, 0.57, 0.39], "600 K": [0.54, 0.54, 0.54, 0.56], "900 K": [0.56, 0.56, 0.56, 0.66]}, "highest_power_factor_over_relaxation_time_1e10_W_per_m_K2_s": {"300 K": 0.11, "600 K": 0.89, "900 K": 3.1}, "doping_at_that_power_factor_per_cm3": {"300 K": 4e+20, "600 K": 1e+21, "900 K": 1e+21}, "seebeck_coefficient_at_that_power_factor_microvolt_per_K": {"300 K": -3, "600 K": -9, "900 K": -17}, "overlap_of_these_bands_eV": 0.81}, "ground_state": {"method": "r²SCAN", "program": "dft", "energy_above_hull_meV_per_atom": 0, "magnetic_order": "none"}, "notes_on_the_results": {"notes": ["The bands are r²SCAN's, corrected by a fit to HSE06's own levels at 54 k-points. Near the edges the fit misses a point that is left out of it by about 18 meV, on average.", "The bands have an overlap of 0.81 eV, against an overlap of 0.79 eV in r²SCAN with spin–orbit coupling. A narrow gap or an overlap can change much with the method, and these results with it.", "Within 0.3 eV of their bottom, the conduction bands have minima at Γ (one valley), at a point near k = (0, 0.43, 0.33) (4 valleys, 0.09 eV higher) and at a point near k = (0, 0.67, 0) (2 valleys, 0.28 eV higher). Here k is in the reciprocal axes of the conventional cell. Valleys with a barrier of under 15 meV between them count as one.", "BoltzTraP2 interpolated the bands from 748 k-points that symmetry leaves distinct, and misses further points in and around the overlap by about 6 meV.", "If the real crystal has a gap, even HSE06 may leave it too narrow or closed, since the structure was relaxed without one, which can move the bonds that set it.", "The undoped crystal's own electrons and holes change the coefficient by 10 μV/K or more up to 10²¹ per cm³ at 300 K, up to 10²¹ at 600 K and up to 10²¹ at 900 K, and the second set's often at heavier doping and lower temperature too. Those values, of which some even have their sign reversed, hang on the overlap, and on giving electrons and holes the same relaxation time.", "The undoped values hang on the overlap, and the coefficient above all on the assumption that electrons and holes have the same relaxation time. At 300, 600 and 900 K the two sets disagree even in its sign, so the bands alone don't settle it.", "The highest power factor is sought among the dopings of 10¹⁷ to 10²¹ per cm³ that give the coefficient the carriers' own sign, and leave the Fermi level within 0.5 eV of the overlap. At 600 and 900 K it is still rising at one of those limits. At 300, 600 and 900 K its coefficient is under 100 μV/K in size, so the carriers' own conduction of heat would leave a poor thermoelectric.", "The remaining notes are on the crystal's structure and ground state.", "Learned potentials relaxed some other structures of this formula and put them higher, and DFT didn't calculate them, so one may still be lower."]}, "run_times": {"this_property": ["r²SCAN+SOC single point with band energies, 10 runs (6 atoms, 256 k-points): from 10 s (bands at 13 k-points) to 33 s (bands at 133 k-points) on 16 vCPUs (AMD EPYC), summing to 3.7 min.", "Gaussian-process model of a hybrid's correction to the bands, 4 runs: 2 s each on 4 vCPUs (AMD EPYC), summing to 8 s.", "HSE06+SOC single point with band energies, 3 runs (6 atoms, 45 k-points, light settings): from 5.9 min (bands at 12 k-points) to 10 min (bands at 18 k-points) on 16 vCPUs (AMD EPYC), summing to 23 min.", "BoltzTraP2, band interpolation and Boltzmann transport (6 atoms, 8 bands, 748 irreducible k-points): 18 s on 4 vCPUs (AMD EPYC).", "BoltzTraP2, band interpolation and search for valleys (6 atoms, 8 bands, 748 irreducible k-points): 16 s on 4 vCPUs (AMD EPYC).", "Together these used 7.3 vCPU-hours."]}}